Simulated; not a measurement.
{"formula": "Ag2GaBSe4", "space_group": "I-4", "property": "surface energy and band edges", "of": {"face": "(1 0 2)", "terminations": ["2 Se, with Ag2GaBSe at 0.17 Å beneath it as cut", "Se, with Ag2GaBSe at 0.30 Å beneath it as cut"]}, "method": {"name": "r²SCAN on a slab, with HSE06 for the band edges that are marked so", "program": "dft", "known_error": "In our tests on ten faces, ionisation energies were on average 0.4 eV off in HSE06 and 0.8 in r²SCAN, and up to 1.1 and 1.7 too low (MgO), and seven faces' affinities 0.3 and 0.4 eV off on average, and up to 0.9 and 1.2; the surface energy is untested."}, "notes": ["The band edges are the crystal's own, and leave out the face's states in the gap, which either side may hold.", "The cut breaks 4.4 Ag–Se (2.62 to 2.70 Å), 2.2 B–Se (2.08 Å) and 2.2 Ga–Se (2.43 Å) bonds per nm², for the two new faces together.", "The slab's two sides differ, so its energy and stress are their means, and any pair of numbers is in the order of the terminations.", "The slab is bare and stoichiometric. A learned potential (PET-OMat) chose its cut and starting positions, from which r²SCAN relaxed it, with its middle held. A reconstruction may have been missed.", "The remaining notes are on the crystal's structure and ground state.", "r²SCAN puts Cu's and Ag's filled d levels too high, so such a compound's gap is typically 0.6 to 1.1 eV too narrow, and can close."], "values": {"mean_surface_energy_J_per_m2": 0.33, "ionisation_energy_eV": [5.63, 5.64], "electron_affinity_eV": [4.3, 4.31], "ionisation_energy_hse06_eV": [6.01, 6.03], "electron_affinity_hse06_eV": [4.08, 4.1], "filled_surface_states_above_valence_top_eV": 0.25, "mean_tensile_surface_stress_averaged_over_directions_N_per_m": 0.3, "outer_atoms_move_out_from_slab_middle_A": [{"Se": 0.17}, {"Se": 0.42}]}, "structure": {"cell": {"a": 5.883, "c": 10.154}, "sites": [["Ag", "2a", 0, 0, 0], ["Ag", "2c", 0, 0.5, 0.25], ["Ga", "2b", 0, 0, 0.5], ["B", "2d", 0, 0.5, 0.75], ["Se", "8g", 0.1935, 0.2786, 0.6366]], "relaxed_in": "r²SCAN", "starting_structure": "a calculated one from the Alexandria database", "slab": {"atoms": 72, "thickness_A": 17.3, "surface_cell": {"a": 5.88, "b": 15.54, "gamma": 90.0}}}, "ground_state": {"method": "r²SCAN", "program": "dft", "energy_above_hull_meV_per_atom": 29, "magnetic_order": "none"}, "run_times": {"this_property": ["The learned potential PET-OMat, first guess at the structure, which DFT may not use (8 atoms): 9 s on 4 vCPUs (AMD EPYC).", "The learned potential PET-OMat, screening and relaxations of candidate slabs, 3 runs (at most 128 atoms): from 83 s (1 face) to 5.7 min (14 faces) on 16 vCPUs (AMD EPYC), summing to 9.2 min.", "r²SCAN single point, 15 runs: from 23 s (48 atoms, 3 k-points, cell with vacuum) to 12 min (144 atoms, 20 k-points, cell with vacuum) on 16 vCPUs, summing to 28 min.", "r²SCAN single point, 8 runs: from 15 s (8 atoms, 96 k-points) to 45 s (16 atoms, 52 k-points) on 4 vCPUs, summing to 3.7 min.", "r²SCAN relaxation in a fixed cell, 7 runs (cell with vacuum): from 16 s (24 atoms, 9 k-points, 5 steps) to 2.5 min (72 atoms, 6 k-points, 6 steps) on 16 vCPUs (AMD EPYC), summing to 5.5 min.", "r²SCAN relaxation in a fixed cell (48 atoms, 6 k-points, cell with vacuum, 6 steps): 6 s on one H100 GPU.", "r²SCAN single point with band energies, 4 runs (cell with vacuum): from 60 s (32 atoms, 16 k-points, bands at 29 k-points) to 4.1 min (72 atoms, 8 k-points, bands at 22 k-points) on 16 vCPUs (AMD EPYC), summing to 8.0 min.", "r²SCAN single point with band energies, 2 runs (8 atoms, bands at 1 k-point): 8 s (4×4×4 k-mesh) and 9 s (5×5×5 k-mesh) on 4 vCPUs (AMD EPYC).", "HSE06 single point with band energies (8 atoms, 5×5×5 k-mesh, bands at 1 k-point): 50 s on 16 vCPUs (AMD EPYC).", "HSE06 single point, 4 runs (cell with vacuum): from 5.6 min (24 atoms, 6 k-points) to 24 min (48 atoms, 3 k-points) on 16 vCPUs (AMD EPYC), summing to 44 min.", "Together these used 26 vCPU-hours and 6 s of an H100.", "These runs were for 5 cuts of its faces together."]}}